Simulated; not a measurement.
{"formula": "InS", "space_group": "R3m", "property": "effective masses", "method": {"name": "r²SCAN without spin–orbit coupling or phonons, as the bare bands' conductivity masses, averaged over each edge's carriers at 300 K", "program": "The DFT code and BoltzTraP2 26.3.1", "known_error": "In our tests against HSE06 with spin–orbit coupling, r²SCAN's mean masses were 8% off for the electrons of 12 semiconductors and 13% off for the holes of nine, which were mostly too light."}, "notes": ["A carrier's mass is the harmonic mean over directions.", "The distance to the next band is the least at one k-point, among the states within 0.1 eV of the edge.", "Spin–orbit coupling on its heavy atoms can change the masses markedly.", "Coordinates of k are in the reciprocal axes of the conventional cell."], "caution": "The crystal's structure or ground state is in some doubt; see the notes after the results.", "values": {"electron_mass_mₑ": 0.36, "electron_masses_by_direction_mₑ": {"in the ab plane": 0.29, "along c": 0.64}, "electron_density_of_states_mass_mₑ": 1.3, "effective_density_of_conduction_states_at_300_K_per_cm3": 3.7e+19, "conduction_bottom_at": "near k = (0.31, 0.32, 1.49)", "distance_to_the_next_conduction_band_eV": 1.37, "hole_mass_mₑ": 0.45, "hole_masses_by_direction_mₑ": {"in the ab plane": 2.9, "along c": 0.17}, "hole_density_of_states_mass_mₑ": 2.1, "effective_density_of_valence_states_at_300_K_per_cm3": 7.4e+19, "valence_top_at": "zone-boundary point k = (0, 0, 1.5)", "distance_to_the_next_valence_band_eV": 1.11}, "measured": ["Measured on InS (orthorhombic, Pnnm): electron mass 0.4 m_e."], "structure": {"cell": {"a": 3.824, "c": 22.914}, "sites": [["In", "3a", 0, 0, 0], ["In", "3a", 0, 0, 0.1778], ["S", "3a", 0, 0, 0.3916], ["S", "3a", 0, 0, 0.5964]], "relaxed_in": "r²SCAN", "starting_structure": "a calculated one from the Alexandria database"}, "ground_state": {"method": "r²SCAN", "program": "dft", "energy_above_hull_meV_per_atom": 98, "magnetic_order": "none"}, "notes_on_the_results": {"notes": ["The remaining notes are on the crystal's structure and ground state.", "The crystal lies 98 meV per atom above another structure of this formula, one built by analogy with a form of InSe, in space group P6_3/mmc.", "Another structure of this formula, a measured one (COD 1540925) in space group Pnnm, lies 94 meV per atom below the crystal.", "At its size, the gap in r²SCAN is typically 20 to 40% too narrow, by our tests, and can be under half the real one."]}, "run_times": {"this_property": ["r²SCAN single point with band energies, 7 runs (4 atoms, 256 k-points): from 7 s (bands at 2 k-points) to 17 s (bands at 320 k-points) on 4 vCPUs (AMD EPYC), summing to 91 s.", "BoltzTraP2, band interpolation and Boltzmann transport (4 atoms, 2 bands, 730 irreducible k-points): 36 s on 4 vCPUs (AMD EPYC).", "Together these used 8.5 vCPU-minutes."]}}